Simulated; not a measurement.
{"material": "amorphous SiO₂/largely crystalline HfO₂ with an oxide layer of 50% Ce and 50% Yb, at 3.6×10¹⁴ cations/cm²", "family": "thinner and thicker dipole layers between amorphous silica and largely crystalline hafnia", "design": {"dopant": "Ce", "codopant": "Yb", "share": 50, "cations": 4}, "added_cations_1e14_per_cm2": {"Ce": 1.81, "Yb": 1.81}, "method": "Learned potentials made this structure. NEP89 quenched the two films, and PET-MAD relaxed them, and then, with every mass set to 25 u, melted the middle of the stack at 5000 K, held it at 3200 K for 4.5 ps, cooled it to 1400 K in 9 ps and then to 100 K, and relaxed it. r²SCAN in VASP at 420 eV (PAW, Γ point, dipole correction) then relaxed it for up to 12 steps, towards 0.12 eV/Å. Atoms tagged 0 stayed where the potentials put them, and those tagged 2 moved as one body. A threshold shift is the vacuum step of a blank, which is the same stack with a layer of HfO₂, less this stack's. The learned potential is poor for open 4f shells, so it melted Lu in place of Yb, and only the DFT relaxation tells the two apart. There Yb is trivalent, with its 4f electrons held in the core, so their levels are left out of the gap. Our DFT code has no PAW file of Eu, Gd or Yb with 4f in the core, so VASP calculated these cells. The undoped ones are our DFT code's. The blank's layer has as many cations as this one. What HSE06 adds to the blank is taken from a blank with eight. No cell was tested for whether bonds still join the silica to the hafnia.", "check_against_measurements": "At this dose the method failed its check. With La, Al and Y, mean shifts from the blank were 0.165 V off, where predicting no shift gives 0.166, though the three came out in the measured order. From the stack with no layer, which wasn't the check's zero, they were 0.05 V off. The measured values were interpolated or scaled from other doses, and the other elements and quantities are unchecked at this one. No measured shift was compared for Ce. No measured shift was compared for Yb.", "limits": "There is no silicon channel, gate metal or fixed charge, and the layer was put at the interface by hand. The potentials have no explicit long-range electrostatics. PET-MAD's energies favour large dipoles more than r²SCAN's do, so it probably exaggerates differences between layers. The slab's free faces can set its gap. The melt's height is fixed by an assumed volume for each oxide, which the added thickness mostly repeats.", "note": "This is one small glass. Its step scatters from glass to glass by 0.6 to 1.2 V, depending on the layer, so only the mean of many is a prediction. A state's shares are of its weight inside VASP's PAW spheres, and another division would give other shares.", "zero_of_the_shifts": "The blank only adds HfO₂ to HfO₂, which should shift nothing, yet its vacuum step lies 0.21 ± 0.05 V from that of the stack with no layer, for an unknown cause. So the zero of these shifts is unsure by about that much, and those from the blank were mostly more negative than the measured ones.", "threshold_shift_of_all_cells_V": {"mean": -0.228, "standard_error": 0.074, "cells": 122, "mean_from_the_stack_with_no_layer": -0.015}, "r2SCAN": {"vacuum_step_hafnia_less_silica_eV": -0.363, "slab_gap_eV": 0.936, "highest_filled_state_shares": {"Si": 0.0, "O": 0.9, "Hf": 0.08, "Yb": 0.01, "Ce": 0.02}, "lowest_empty_state_shares": {"Si": 0.0, "O": 0.01, "Hf": 0.0, "Yb": 0.0, "Ce": 0.99}, "threshold_shift_V": -1.576, "largest_force_left_eV_per_angstrom": 0.26, "dopants": {"Ce": {"effective_coordination_number": 3.05, "oxygen_bond_angstrom": 2.02, "share_of_its_oxygens_on_Si": 0.0, "share_of_its_oxygens_on_Hf": 0.83}, "Yb": {"effective_coordination_number": 4.81, "oxygen_bond_angstrom": 2.169, "share_of_its_oxygens_on_Si": 1.0, "share_of_its_oxygens_on_Hf": 0.0}}, "Si_O_Si_bridges": 41, "oxygens_on_one_Si": 13, "O_O_bonds": 0}, "structure_from_the_learned_potentials": {"cell_angstrom": [10.5, 10.5, 28.0], "elements": "Si O O Si O O O O O O O O O O Si O O O O Si O Si O Si O O O Si O O Si O Si Si O O O O O Si O O Si Si Si Si Si O O O O O O Si Si O O O Si Si Si Si O O O O O O Si Si O O O O O Hf O O Hf Hf O O O Hf Hf O Hf O Hf O O Hf O O O O O O O O O O Hf Hf O Hf O Hf Hf Hf O O Hf O O O O O O O O Hf O O O O O O Hf O O Hf O Hf Hf O Hf O Hf Hf Hf O O O Yb O O O Ce Ce O O O O Yb", "tags": "01100000110010110111111101010010011001101110101111100110110000110000011012222112121222122211122222122121112111112111221112112121122211112221212211111111111", "positions_angstrom": [[5.218, 5.362, 7.993], [0.694, 9.244, 13.921], [8.12, 3.914, 9.245], [4.324, 3.213, 6.104], [1.137, 1.319, 5.92], [6.629, 0.207, 6.122], [0.399, 10.289, 8.074], [4.559, 6.758, 7.434], [1.774, 5.402, 9.01], [5.361, 7.372, 16.71], [2.836, 3.386, 5.462], [2.194, 7.564, 6.65], [0.823, 8.639, 10.149], [7.838, 1.337, 8.24], [1.825, 3.847, 9.108], [7.789, 6.644, 8.857], [4.456, 1.588, 6.233], [8.837, 9.05, 9.528], [7.424, 7.462, 11.289], [2.279, 9.802, 14.245], [5.138, 5.322, 9.598], [4.802, 9.459, 9.258], [4.462, 9.966, 10.716], [5.726, 2.503, 11.75], [0.028, 6.51, 5.502], [8.704, 4.186, 12.374], [10.154, 7.907, 7.655], [10.332, 7.753, 14.137], [5.563, 3.87, 5.228], [4.366, 4.037, 7.527], [2.011, 2.546, 14.499], [4.326, 9.26, 6.282], [7.028, 4.199, 5.93], [8.827, 5.401, 9.004], [1.943, 3.07, 12.867], [3.38, 8.829, 8.646], [7.637, 2.713, 6.138], [6.12, 8.544, 9.275], [3.192, 3.505, 10.284], [1.472, 2.885, 6.199], [3.197, 5.917, 11.405], [9.478, 1.697, 13.206], [7.553, 7.955, 9.795], [0.607, 7.782, 6.332], [2.057, 2.69, 11.335], [0.201, 0.11, 6.453], [8.533, 2.634, 12.266], [5.153, 4.027, 11.868], [8.86, 9.506, 12.392], [6.996, 2.229, 12.695], [8.716, 7.491, 14.174], [1.792, 2.91, 7.79], [9.182, 0.542, 6.141], [4.209, 4.856, 10.842], [7.744, 2.361, 9.522], [9.522, 5.233, 7.551], [6.248, 2.278, 10.203], [0.879, 3.163, 10.304], [10.381, 8.952, 8.887], [7.81, 1.194, 6.638], [5.103, 0.162, 6.674], [3.623, 8.076, 7.221], [9.773, 5.831, 10.267], [8.756, 1.895, 10.757], [5.194, 0.178, 8.282], [0.514, 9.245, 5.618], [6.644, 5.122, 7.225], [0.252, 3.848, 5.726], [9.777, 5.136, 5.964], [3.585, 0.287, 11.745], [2.256, 1.084, 11.123], [8.309, 4.967, 5.242], [9.127, 9.307, 17.155], [5.542, 8.435, 20.947], [5.544, 5.716, 20.763], [2.046, 6.97, 22.344], [2.045, 5.717, 20.763], [2.947, 9.713, 12.734], [3.726, 3.57, 17.065], [5.54, 1.715, 22.336], [7.316, 9.782, 19.124], [3.79, 0.422, 22.701], [3.784, 4.624, 19.011], [7.291, 9.552, 21.233], [0.293, 4.308, 21.25], [2.04, 3.19, 20.954], [5.598, 6.106, 18.475], [7.289, 2.862, 22.77], [9.039, 1.715, 22.339], [9.042, 3.193, 20.958], [0.348, 4.488, 19.127], [8.557, 1.328, 15.059], [2.051, 0.907, 14.392], [7.291, 8.116, 22.767], [2.036, 0.466, 20.749], [9.046, 5.721, 20.769], [9.039, 0.468, 20.75], [2.044, 8.437, 20.946], [2.234, 7.349, 17.253], [0.29, 2.861, 22.772], [5.54, 0.464, 20.749], [7.306, 2.682, 15.541], [3.792, 4.305, 21.243], [3.796, 8.658, 17.2], [1.939, 4.639, 17.117], [7.027, 3.328, 17.38], [3.794, 8.118, 22.765], [2.115, 5.929, 18.644], [0.383, 3.164, 17.364], [1.877, 0.588, 18.693], [0.167, 1.752, 18.877], [7.204, 4.582, 19.131], [5.543, 6.968, 22.345], [7.538, 10.195, 15.101], [9.024, 4.195, 17.264], [3.788, 10.086, 18.998], [7.289, 0.42, 22.706], [3.796, 5.673, 22.718], [4.527, 1.513, 12.228], [7.544, 6.9, 18.052], [0.291, 9.705, 19.131], [3.793, 9.553, 21.229], [9.568, 1.415, 16.73], [0.697, 2.974, 15.308], [7.293, 5.674, 22.723], [5.521, 4.699, 16.999], [9.043, 8.439, 20.955], [0.11, 6.946, 18.607], [9.082, 0.394, 18.541], [5.543, 3.189, 20.951], [0.3, 5.674, 22.726], [2.039, 1.715, 22.337], [3.371, 3.121, 15.137], [5.729, 0.519, 18.623], [9.04, 5.654, 18.676], [7.493, 1.718, 18.506], [0.294, 9.555, 21.231], [0.288, 0.42, 22.706], [9.045, 6.972, 22.351], [0.477, 8.405, 17.291], [7.292, 4.307, 21.248], [3.995, 7.236, 18.877], [3.79, 2.862, 22.767], [0.297, 8.118, 22.765], [8.692, 6.268, 12.355], [2.347, 2.182, 17.64], [5.514, 9.9, 17.021], [0.253, 6.946, 12.739], [7.221, 8.497, 16.305], [10.279, 10.359, 11.768], [5.16, 2.248, 17.731], [0.29, 7.371, 15.605], [3.238, 9.0, 15.207], [1.881, 9.879, 17.135], [1.269, 6.611, 10.786]]}, "structure_after_r2SCAN": {"cell_angstrom": [10.5, 10.5, 28.0], "elements": "Si O O Si O O O O O O O O O O Si O O O O Si O Si O Si O O O Si O O Si O Si Si O O O O O Si O O Si Si Si Si Si O O O O O O Si Si O O O Si Si Si Si O O O O O O Si Si O O O O O Hf O O Hf Hf O O O Hf Hf O Hf O Hf O O Hf O O O O O O O O O O Hf Hf O Hf O Hf Hf Hf O O Hf O O O O O O O O Hf O O O O O O Hf O O Hf O Hf Hf O Hf O Hf Hf Hf O O O Yb O O O Ce Ce O O O O Yb", "tags": "01100000110010110111111101010010011001101110101111100110110000110000011012222112121222122211122222122121112111112111221112112121122211112221212211111111111", "positions_angstrom": [[5.218, 5.362, 7.993], [0.808, 9.145, 13.965], [8.134, 3.905, 9.242], [4.324, 3.213, 6.104], [1.137, 1.319, 5.92], [6.629, 0.207, 6.122], [0.399, 10.289, 8.074], [4.559, 6.758, 7.434], [1.806, 5.375, 9.014], [5.597, 7.212, 16.688], [2.836, 3.386, 5.462], [2.194, 7.564, 6.65], [0.836, 8.632, 10.146], [7.838, 1.337, 8.24], [1.857, 3.821, 9.12], [7.802, 6.622, 8.872], [4.456, 1.588, 6.233], [8.841, 9.025, 9.509], [7.458, 7.438, 11.298], [2.425, 9.676, 14.244], [5.166, 5.305, 9.601], [4.831, 9.441, 9.246], [4.523, 9.926, 10.714], [5.796, 2.457, 11.772], [0.028, 6.51, 5.502], [8.822, 4.131, 12.37], [10.154, 7.907, 7.655], [10.46, 7.643, 14.151], [5.563, 3.87, 5.228], [4.366, 4.037, 7.527], [2.13, 2.427, 14.493], [4.326, 9.26, 6.282], [7.028, 4.199, 5.93], [8.843, 5.383, 9.011], [2.036, 2.998, 12.878], [3.38, 8.829, 8.646], [7.637, 2.713, 6.138], [6.145, 8.524, 9.257], [3.241, 3.472, 10.273], [1.472, 2.885, 6.199], [3.223, 5.862, 11.407], [9.636, 1.621, 13.11], [7.575, 7.94, 9.8], [0.607, 7.782, 6.332], [2.127, 2.651, 11.34], [0.201, 0.11, 6.453], [8.63, 2.576, 12.237], [5.193, 3.974, 11.875], [9.054, 9.389, 12.329], [7.09, 2.201, 12.685], [8.836, 7.428, 14.167], [1.792, 2.91, 7.79], [9.182, 0.542, 6.141], [4.259, 4.818, 10.855], [7.774, 2.344, 9.527], [9.522, 5.233, 7.551], [6.283, 2.25, 10.214], [0.934, 3.12, 10.324], [10.381, 8.952, 8.887], [7.81, 1.194, 6.638], [5.103, 0.162, 6.674], [3.623, 8.076, 7.221], [9.809, 5.824, 10.259], [8.819, 1.871, 10.72], [5.194, 0.178, 8.282], [0.514, 9.245, 5.618], [6.644, 5.122, 7.225], [0.252, 3.848, 5.726], [9.777, 5.136, 5.964], [3.66, 0.231, 11.76], [2.344, 1.043, 11.113], [8.309, 4.967, 5.242], [9.365, 9.098, 17.183], [5.78, 8.235, 20.892], [5.781, 5.516, 20.708], [2.283, 6.77, 22.29], [2.282, 5.517, 20.708], [2.972, 9.603, 12.668], [3.946, 3.371, 17.049], [5.778, 1.515, 22.281], [7.538, 9.596, 19.07], [4.028, 0.222, 22.646], [4.004, 4.408, 18.964], [7.529, 9.353, 21.178], [0.53, 4.108, 21.196], [2.277, 2.99, 20.899], [5.837, 5.916, 18.422], [7.526, 2.662, 22.715], [9.276, 1.515, 22.284], [9.279, 2.993, 20.903], [0.587, 4.297, 19.096], [8.984, 1.296, 15.096], [2.173, 0.785, 14.329], [7.528, 7.917, 22.712], [2.273, 0.267, 20.695], [9.283, 5.521, 20.714], [9.276, 0.268, 20.695], [2.281, 8.237, 20.892], [2.455, 7.168, 17.2], [0.527, 2.662, 22.717], [5.778, 0.264, 20.694], [7.663, 2.579, 15.523], [4.029, 4.105, 21.188], [4.027, 8.458, 17.164], [2.163, 4.442, 17.091], [7.249, 3.143, 17.361], [4.031, 7.919, 22.71], [2.349, 5.737, 18.601], [0.614, 2.967, 17.426], [2.112, 0.388, 18.656], [0.431, 1.563, 18.927], [7.432, 4.387, 19.08], [5.78, 6.769, 22.291], [7.996, 10.154, 15.127], [9.267, 3.989, 17.277], [4.026, 9.874, 18.932], [7.526, 0.22, 22.651], [4.033, 5.474, 22.663], [4.602, 1.452, 12.248], [7.777, 6.701, 18.017], [0.542, 9.509, 19.089], [4.03, 9.353, 21.174], [9.892, 1.212, 16.808], [0.771, 2.757, 15.289], [7.53, 5.474, 22.668], [5.738, 4.503, 16.968], [9.28, 8.24, 20.9], [0.354, 6.734, 18.572], [9.32, 0.205, 18.547], [5.78, 2.989, 20.896], [0.538, 5.474, 22.671], [2.276, 1.515, 22.282], [3.496, 2.973, 15.124], [5.961, 0.335, 18.583], [9.265, 5.47, 18.641], [7.723, 1.509, 18.443], [0.531, 9.355, 21.176], [0.525, 0.22, 22.651], [9.282, 6.772, 22.296], [0.709, 8.218, 17.298], [7.529, 4.107, 21.193], [4.213, 7.021, 18.81], [4.027, 2.663, 22.712], [0.534, 7.918, 22.71], [8.766, 6.222, 12.339], [2.572, 1.987, 17.611], [5.747, 9.732, 16.958], [0.348, 6.884, 12.723], [7.47, 8.408, 16.294], [10.515, 10.287, 11.874], [5.4, 2.051, 17.67], [0.433, 7.212, 15.593], [3.44, 8.878, 15.146], [2.094, 9.69, 17.09], [1.314, 6.582, 10.771]]}, "run_times": ["melt and quench of 2 cells with the learned potential PET-MAD, 64 runs (155 atoms): 1,972 to 4,486 s each on 4 vCPUs (AMD EPYC, Intel Xeon).", "r²SCAN relaxation in VASP, 128 runs (155 atoms): 1,279 to 12,850 s each on 16 vCPUs (AMD EPYC, Intel Xeon).", "HSE06 single point in VASP, 4 runs (155 atoms): 1,274 to 2,523 s each on 16 vCPUs (AMD EPYC, Intel Xeon)."]}